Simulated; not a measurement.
{"formula": "Mg14GaSb", "space_group": "Amm2", "property": "Bader charges", "method": {"name": "r²SCAN, with Bader's analysis of the density", "program": "our DFT code", "known_error": "In our tests on over 100 crystals, our DFT code's and VASP's mean charges of an element differed by 0.01 e in the median, and by about 0.3 e at most, in perchlorates, where our DFT code's match a calculation with all the electrons."}, "notes": ["A Bader charge is not an oxidation state: in a salt it's usually smaller, and in an alloy it also counts how the atoms share the space.", "Our own script averages the atoms' charges, and gives any maximum of the density on a bond between two like atoms of a non-metal or metalloid to those atoms.", "Electrons between the atoms, as in an electride, count as an atom's unless the density has a maximum there.", "The values leave out spin–orbit coupling."], "caution": "Some of these results are doubtful; see the notes after them.", "structure": {"cell": {"a": 10.247, "b": 6.369, "c": 10.901}, "sites": [["Mg", "2a", 0, 0, -0.0005], ["Mg", "2a", 0, 0, 0.5], ["Mg", "4c", 0.2476, 0, 0.1695], ["Mg", "4c", 0.2523, 0, 0.6679], ["Mg", "4d", 0, 0.2497, 0.7515], ["Mg", "4e", 0.5, 0.2499, 0.7494], ["Mg", "8f", 0.2553, 0.246, 0.4188], ["Ga", "2b", 0.5, 0, 0.5047], ["Sb", "2b", 0.5, 0, 0.0035]], "relaxed_in": "r²SCAN", "starting_structure": "a calculated one from the Alexandria database"}, "values": {"mean_charges_e": {"Mg": null, "Ga": -1.79, "Sb": -2.36}, "mean_basin_volumes_Å3": {"Mg": 15.6, "Ga": 37.4, "Sb": 46.7}, "electrons_outside_the_atoms_per_formula_unit": null}, "ground_state": {"method": "r²SCAN", "program": "our DFT code", "energy_above_hull_meV_per_atom": 81, "magnetic_order": "none"}, "notes_on_the_results": {"notes": ["The density has maxima away from the nuclei, whose 5.33 electrons per formula unit belong to no atom.", "Some are so faint that a small change of the density could remove them. Mg has +0.68 e with them and about +0.56 without, so its charge is not settled.", "The basins leave out 15% of the cell, where the density is under 0.001 electrons per bohr³ or belongs to no atom.", "The remaining notes are on the crystal's structure and ground state.", "Another structure of this formula, one from the Materials Project in space group P-6m2, lies 14 meV per atom below the crystal."]}, "run_times": {"this_property": ["Our DFT code, r²SCAN single point with Bader charges (16 atoms, 576 k-points): 27 s on 16 vCPUs (AMD EPYC)."]}}